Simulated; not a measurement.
{"material": "amorphous SiO₂/largely crystalline HfO₂ with an oxide layer of 75% Dy and 25% Tl", "family": "dipole layers between amorphous silica and largely crystalline hafnia", "design": {"dopant": "Tl", "codopant": "Dy", "share": 75}, "added_cations_1e14_per_cm2": {"Dy": 5.44, "Tl": 1.81}, "method": "Learned potentials made this structure. NEP89 quenched the two films, and PET-MAD relaxed them, and then, with every mass set to 25 u, melted the middle of the stack at 5000 K, held it at 3200 K for 4.5 ps, cooled it to 1400 K in 9 ps and then to 100 K, and relaxed it. r²SCAN in our DFT code at 500 eV (PAW, Γ point, dipole correction) then relaxed it for up to 12 steps, towards 0.12 eV/Å. Atoms tagged 0 stayed where the potentials put them, and those tagged 2 moved as one body. The undoped stacks' and crystalline oxides' values were calculated beforehand in our DFT code, with the same PAW files. A threshold shift is the vacuum step of a blank, which is the same stack with a layer of HfO₂, less this stack's. The learned potential is poor for open 4f shells, so it melted Y in place of Dy, and only the DFT relaxation tells the two apart. There Dy is trivalent, with its 4f electrons held in the core, so their levels are left out of the gap.", "check_against_measurements": "This method missed its check: for six elements, differences between mean shifts were 0.32 V off, where 0.25 was allowed and predicting no change gives 0.44. That supports a large change's direction, and not its size. The other quantities are unchecked. Measured with Dy alone, in other stacks: about −0.25 V from a 1 nm cap, of which an unknown share reached the interface (Van Elshocht et al., Journal of Vacuum Science and Technology B 27, 209, 2009). No measured shift was compared for Tl.", "limits": "There is no silicon channel, gate metal or fixed charge, and the layer was put at the interface by hand. The potentials have no explicit long-range electrostatics. PET-MAD's energies favour large dipoles more than r²SCAN's do, so it probably exaggerates differences between layers. The slab's free faces can set its gap. The melt's height is fixed by an assumed volume for each oxide, which the added thickness mostly repeats.", "note": "This is one small glass. Its step scatters from glass to glass by 0.6 to 1.2 V, depending on the layer, so only the mean of many is a prediction. A state's shares are as our DFT code divides it among the atoms, and another division would give other shares.", "caution": "Some of these results are doubtful; see the notes after them.", "zero_of_the_shifts": "The blank only adds HfO₂ to HfO₂, which should shift nothing, yet its vacuum step lies 0.26 ± 0.05 V from that of the stack with no layer, for an unknown cause. So the zero of these shifts is unsure by about that much, and those from the blank were mostly more negative than the measured ones.", "threshold_shift_of_all_cells_V": {"mean": -0.504, "standard_error": 0.078, "cells": 124, "mean_from_the_stack_with_no_layer": -0.222}, "r2SCAN": {"vacuum_step_hafnia_less_silica_eV": -0.089, "slab_gap_eV": 3.922, "highest_filled_state_shares": {"Si": 0.01, "O": 0.67, "Hf": 0.03, "Dy": 0.01, "Tl": 0.28}, "lowest_empty_state_shares": {"Si": 0.02, "O": 0.39, "Hf": 0.03, "Dy": 0.1, "Tl": 0.45}, "threshold_shift_V": -1.329, "largest_force_left_eV_per_angstrom": 0.668, "dopants": {"Dy": {"effective_coordination_number": 5.06, "oxygen_bond_angstrom": 2.259, "share_of_its_oxygens_on_Si": 0.44, "share_of_its_oxygens_on_Hf": 0.56}, "Tl": {"effective_coordination_number": 3.43, "oxygen_bond_angstrom": 2.547, "share_of_its_oxygens_on_Si": 0.56, "share_of_its_oxygens_on_Hf": 0.44}}, "Si_O_Si_bridges": 44, "oxygens_on_one_Si": 8, "O_O_bonds": 0}, "structure_from_the_learned_potentials": {"cell_angstrom": [10.5, 10.5, 29.0], "elements": "Si O O Si Si Si Si O O Si Si O Si O O O O O O Si O O Si O O O O Si O Si O Si O O O O O O Si O O O Si O Si O Si Si O Si O Si Si O O Si O O O O O O O Si O Si O O O O O O O O O Hf Hf Hf O O O Hf O Hf O Hf O Hf Hf Hf O O O Hf O O Hf Hf O O Hf Hf O O O Hf O O Hf O O Hf O O O O O Hf Hf O O Hf O O Hf O O Hf Hf O O O O O O O O O O O Hf O O O O O Dy Tl O O O Dy O O Dy Dy O Dy Dy O O Tl", "tags": "000110000011010101110110011001011111011101001111100011011110010010101010121212222212222122112112112121211122111211212122112212222111211211211122111111111111111111", "positions_angstrom": [[0.76, 0.581, 5.808], [4.452, 4.374, 7.973], [8.65, 3.185, 6.697], [3.051, 3.332, 12.031], [9.656, 5.357, 10.196], [4.683, 7.5, 6.507], [5.706, 1.906, 5.9], [0.191, 9.733, 6.514], [2.17, 0.05, 5.155], [8.631, 1.666, 6.107], [6.024, 7.236, 10.38], [1.866, 8.218, 9.71], [9.533, 9.768, 7.657], [1.532, 2.828, 12.113], [4.379, 6.017, 5.894], [0.311, 4.824, 11.193], [1.183, 1.844, 6.733], [1.668, 9.354, 13.633], [8.318, 5.3, 11.115], [8.948, 1.123, 12.064], [5.341, 3.475, 5.635], [5.933, 10.242, 9.142], [7.009, 4.856, 11.974], [3.704, 10.429, 7.41], [3.813, 7.754, 7.863], [5.648, 0.356, 11.619], [6.87, 5.235, 13.541], [9.352, 4.511, 7.3], [2.787, 3.875, 5.997], [3.238, 9.176, 13.161], [4.206, 8.718, 5.516], [0.079, 3.57, 12.234], [10.213, 9.56, 9.156], [10.246, 4.051, 13.706], [9.628, 9.229, 14.245], [8.093, 0.384, 10.848], [7.197, 1.58, 5.357], [6.79, 8.552, 10.989], [3.22, 4.343, 9.089], [4.466, 7.649, 10.221], [8.646, 0.603, 7.35], [3.564, 3.868, 10.592], [1.56, 3.396, 6.944], [2.054, 3.38, 8.489], [3.173, 7.382, 9.281], [6.524, 3.34, 11.836], [0.274, 8.307, 10.069], [4.07, 0.673, 11.268], [10.019, 6.884, 9.722], [7.62, 7.162, 7.656], [9.89, 1.242, 5.114], [4.726, 0.668, 8.44], [6.699, 10.12, 10.582], [3.438, 4.24, 13.293], [8.622, 8.436, 7.653], [0.152, 9.46, 13.022], [6.932, 6.816, 9.097], [3.88, 1.159, 9.734], [3.889, 1.924, 12.292], [9.582, 4.357, 8.896], [0.354, 4.46, 6.665], [0.069, 8.486, 11.68], [4.675, 0.869, 5.18], [4.265, 4.461, 6.349], [10.368, 0.413, 12.363], [3.661, 10.243, 5.785], [2.676, 5.849, 9.248], [8.454, 5.859, 7.071], [6.954, 0.318, 16.722], [5.608, 1.663, 7.517], [9.404, 2.612, 11.621], [6.298, 7.531, 6.769], [2.506, 1.392, 19.265], [6.564, 1.578, 23.883], [7.086, 6.939, 19.283], [5.126, 1.577, 22.358], [6.572, 3.824, 16.443], [10.382, 5.072, 22.354], [6.238, 10.326, 22.071], [9.009, 5.071, 23.822], [3.712, 6.832, 21.878], [10.376, 1.576, 22.355], [10.123, 6.789, 17.899], [5.124, 8.578, 22.363], [3.71, 10.33, 21.875], [7.711, 10.325, 23.456], [8.97, 3.317, 21.87], [3.828, 6.881, 19.8], [7.714, 6.824, 23.456], [7.715, 3.322, 23.454], [4.934, 8.589, 20.254], [0.002, 3.298, 18.08], [3.753, 8.582, 23.836], [2.963, 5.979, 16.912], [10.26, 5.166, 20.235], [8.964, 6.827, 21.871], [3.469, 10.202, 19.82], [9.176, 10.432, 19.7], [1.312, 8.577, 23.883], [2.569, 7.705, 16.096], [2.461, 6.827, 23.46], [9.226, 3.395, 19.621], [6.247, 3.325, 22.062], [8.006, 2.667, 15.863], [7.938, 5.312, 16.068], [4.008, 3.162, 19.413], [0.998, 3.324, 22.063], [6.57, 5.073, 23.883], [0.959, 1.566, 17.787], [0.144, 1.874, 15.881], [4.544, 7.146, 17.958], [2.463, 3.324, 23.457], [7.993, 1.753, 19.306], [4.648, 10.06, 18.105], [0.99, 6.826, 22.07], [5.309, 2.79, 15.178], [0.988, 10.328, 22.069], [8.222, 6.299, 17.813], [2.459, 10.328, 23.459], [9.005, 8.576, 23.826], [4.601, 4.988, 20.142], [6.187, 8.395, 18.385], [3.754, 1.577, 23.832], [3.72, 3.323, 21.874], [6.36, 1.025, 18.437], [6.239, 6.827, 22.072], [1.318, 5.074, 23.883], [10.375, 8.577, 22.355], [5.13, 5.074, 22.359], [3.099, 3.735, 17.773], [4.561, 5.225, 15.85], [10.16, 8.674, 20.209], [8.961, 10.327, 21.869], [2.224, 6.062, 18.875], [4.969, 1.404, 20.145], [6.565, 8.576, 23.886], [2.55, 1.111, 16.526], [7.293, 9.83, 19.295], [1.312, 1.58, 23.884], [10.318, 1.58, 20.212], [0.54, 6.948, 19.584], [2.357, 8.498, 19.715], [3.758, 5.075, 23.828], [9.004, 1.571, 23.828], [8.052, 1.06, 13.425], [1.659, 4.842, 15.833], [3.159, 3.118, 15.65], [0.99, 6.518, 14.035], [4.156, 10.028, 14.198], [3.674, 7.637, 13.146], [3.22, 9.894, 11.669], [4.779, 5.897, 13.75], [5.883, 5.97, 11.39], [5.59, 2.905, 18.054], [9.914, 3.917, 15.851], [6.067, 1.945, 13.375], [7.92, 4.347, 18.427], [8.882, 0.572, 15.686], [3.441, 9.686, 16.209], [10.073, 0.114, 17.862], [7.326, 7.878, 16.853], [7.471, 7.886, 14.396]]}, "structure_after_r2SCAN": {"cell_angstrom": [10.5, 10.5, 29.0], "elements": "Si O O Si Si Si Si O O Si Si O Si O O O O O O Si O O Si O O O O Si O Si O Si O O O O O O Si O O O Si O Si O Si Si O Si O Si Si O O Si O O O O O O O Si O Si O O O O O O O O O Hf Hf Hf O O O Hf O Hf O Hf O Hf Hf Hf O O O Hf O O Hf Hf O O Hf Hf O O O Hf O O Hf O O Hf O O O O O Hf Hf O O Hf O O Hf O O Hf Hf O O O O O O O O O O O Hf O O O O O Dy Tl O O O Dy O O Dy Dy O Dy Dy O O Tl", "tags": "000110000011010101110110011001011111011101001111100011011110010010101010121212222212222122112112112121211122111211212122112212222111211211211122111111111111111111", "positions_angstrom": [[0.76, 0.581, 5.808], [4.452, 4.374, 7.973], [8.65, 3.185, 6.697], [3.155, 3.343, 11.981], [9.778, 5.392, 10.147], [4.683, 7.5, 6.507], [5.706, 1.906, 5.9], [0.191, 9.733, 6.514], [2.17, 0.05, 5.155], [8.631, 1.666, 6.107], [6.118, 7.289, 10.372], [1.946, 8.256, 9.715], [9.533, 9.768, 7.657], [1.643, 2.843, 12.109], [4.379, 6.017, 5.894], [0.498, 4.86, 11.061], [1.183, 1.844, 6.733], [1.68, 9.441, 13.487], [8.5, 5.422, 11.162], [9.099, 1.203, 11.789], [5.341, 3.475, 5.635], [5.938, 10.227, 9.099], [7.141, 4.795, 11.788], [3.704, 10.429, 7.41], [3.813, 7.754, 7.863], [5.815, 0.478, 11.575], [6.832, 4.678, 13.4], [9.352, 4.511, 7.3], [2.787, 3.875, 5.997], [3.243, 9.077, 13.121], [4.206, 8.718, 5.516], [0.192, 3.61, 12.087], [10.268, 9.562, 9.112], [10.202, 4.08, 13.508], [9.648, 9.419, 14.032], [8.202, 0.433, 10.626], [7.197, 1.58, 5.357], [6.861, 8.629, 10.921], [3.226, 4.345, 9.075], [4.542, 7.581, 10.212], [8.646, 0.603, 7.35], [3.655, 3.857, 10.539], [1.56, 3.396, 6.944], [2.054, 3.38, 8.489], [3.22, 7.372, 9.295], [6.68, 3.37, 11.259], [0.34, 8.306, 10.001], [4.213, 0.707, 11.296], [10.122, 6.889, 9.59], [7.62, 7.162, 7.656], [9.89, 1.242, 5.114], [4.726, 0.668, 8.44], [6.78, 10.196, 10.499], [3.564, 4.315, 13.171], [8.622, 8.436, 7.653], [0.201, 9.54, 12.827], [6.979, 6.789, 9.102], [3.93, 1.166, 9.759], [4.019, 1.966, 12.311], [9.582, 4.357, 8.896], [0.354, 4.46, 6.665], [0.077, 8.451, 11.594], [4.675, 0.869, 5.18], [4.265, 4.461, 6.349], [10.501, 0.443, 12.05], [3.661, 10.243, 5.785], [2.69, 5.852, 9.25], [8.454, 5.859, 7.071], [7.248, 0.336, 16.521], [5.608, 1.663, 7.517], [9.597, 2.665, 11.312], [6.298, 7.531, 6.769], [2.883, 1.845, 19.03], [7.005, 1.947, 23.436], [6.864, 7.292, 18.566], [5.566, 1.946, 21.911], [6.612, 4.136, 15.937], [10.822, 5.441, 21.906], [6.679, 10.694, 21.624], [9.449, 5.44, 23.375], [4.153, 7.201, 21.431], [10.817, 1.945, 21.908], [10.375, 7.043, 17.594], [5.564, 8.947, 21.916], [4.151, 10.699, 21.428], [8.152, 10.694, 23.009], [9.411, 3.685, 21.423], [4.591, 7.279, 19.213], [8.155, 7.193, 23.009], [8.155, 3.69, 23.007], [5.328, 9.057, 19.813], [0.396, 3.607, 17.738], [4.193, 8.951, 23.388], [3.145, 5.958, 16.589], [10.772, 5.499, 19.828], [9.405, 7.195, 21.424], [3.869, 10.598, 19.393], [9.469, 10.692, 19.33], [1.753, 8.946, 23.436], [2.468, 7.577, 15.757], [2.902, 7.195, 23.013], [9.659, 3.759, 19.277], [6.688, 3.694, 21.615], [8.079, 2.829, 15.625], [8.097, 5.608, 15.769], [4.335, 3.506, 19.075], [1.438, 3.693, 21.616], [7.01, 5.441, 23.436], [1.182, 1.773, 17.634], [0.395, 2.1, 15.654], [4.763, 7.902, 17.236], [2.904, 3.693, 23.01], [8.396, 2.094, 18.952], [4.998, 10.583, 17.689], [1.431, 7.195, 21.623], [5.319, 2.904, 14.956], [1.429, 10.696, 21.622], [8.421, 6.62, 17.48], [2.9, 10.696, 23.012], [9.445, 8.945, 23.379], [5.078, 5.344, 19.68], [6.549, 9.07, 17.57], [4.195, 1.946, 23.385], [4.16, 3.692, 21.427], [6.741, 1.503, 18.08], [6.68, 7.196, 21.625], [1.758, 5.443, 23.436], [10.816, 8.946, 21.908], [5.571, 5.443, 21.912], [3.417, 3.92, 17.358], [4.9, 5.557, 15.592], [10.617, 9.002, 19.782], [9.401, 10.696, 21.422], [2.791, 6.382, 18.581], [5.413, 1.824, 19.731], [7.005, 8.944, 23.439], [2.677, 1.12, 16.416], [7.592, 10.156, 18.95], [1.752, 1.949, 23.437], [10.743, 1.839, 19.732], [1.024, 7.281, 19.128], [2.819, 8.96, 18.933], [4.198, 5.444, 23.381], [9.445, 1.94, 23.382], [8.255, 1.258, 13.172], [1.867, 4.863, 15.501], [3.152, 3.0, 15.342], [0.846, 6.767, 14.157], [4.186, 9.655, 14.286], [3.419, 7.498, 12.882], [3.432, 9.891, 11.689], [4.831, 6.007, 13.486], [6.092, 6.092, 11.49], [5.944, 3.342, 17.691], [10.038, 4.085, 15.671], [6.36, 2.326, 13.156], [8.393, 4.73, 18.174], [9.14, 0.724, 15.436], [3.349, 9.491, 16.284], [10.301, 0.31, 17.497], [7.924, 8.272, 16.349], [7.705, 7.865, 14.079]]}, "notes_on_the_results": {"known_limit": "Where our DFT code holds a lanthanide's 4f shell in the core, it uses pslibrary's PAW files with an added f projector. That projector was set by agreement with VASP, so a repeat in VASP isn't wholly independent. "}, "run_times": ["melt and quench of 2 cells with the learned potential PET-MAD, 64 runs (162 atoms): 2,609 to 7,715 s each on 4 vCPUs (AMD EPYC, Intel Xeon).", "r²SCAN relaxation in our DFT code, 124 runs (162 atoms): 99 to 851 s each on 16 vCPUs (AMD EPYC, Intel Xeon).", "HSE06 single point in our DFT code, 4 runs (162 atoms): 441 to 795 s each on 16 vCPUs (AMD EPYC, Intel Xeon)."]}